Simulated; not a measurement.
{"formula": "Hg2NiPoO6", "space_group": "R-3", "property": "magnetocrystalline anisotropy and orbital moments", "method": {"name": "r²SCAN with spin–orbit coupling, by second variation with a local stand-in for r²SCAN's exchange–correlation kernel in the spins' response", "program": "dft", "known_error": "On 20 ferromagnetic metals in our tests, given their measured structures and orders, it had the measured easy direction for 15 and the anisotropy constant within a factor of two for 10, but another order can reverse its sign."}, "notes": ["The finest k-mesh has 1,344 points, with 142 empty bands and a smearing of 0.1 eV.", "The remaining notes are on the crystal's structure and ground state.", "Nearly all the compounds of Po from which the hull is built are copies of like elements' compounds, so a missing competing phase is likelier than usual.", "r²SCAN+U can choose the wrong magnetic order, or give one to a crystal that really has none."], "caution": "The crystal's structure or ground state is in some doubt; see the notes after the results.", "values": {"anisotropy_constant_MJ_per_m3": null}, "structure": {"cell": {"a": 5.591, "c": 13.941}, "sites": [["Hg", "6c", 0, 0, 0.2506], ["Ni", "3a", 0, 0, 0], ["Po", "3b", 0, 0, 0.5], ["O", "18f", 0.0019, 0.3967, 0.2508]], "relaxed_in": "r²SCAN+U (U = 2.4 eV on Ni)", "starting_structure": "a guess, made by putting other elements into another crystal's structure, with its cell estimated from like compounds, by learned potentials and a fit to DFT's volumes"}, "ground_state": {"method": "r²SCAN+U", "program": "dft", "energy_above_hull_meV_per_atom": 75, "magnetic_order": "antiferromagnetic"}, "notes_on_the_results": {"notes": ["None of the figures below is given as a value, since it is an oxide or a halide that comes out as a metal, which is often false and then spoils the anisotropy.", "Spin–orbit coupling is added to the collinear state by second variation. In r²SCAN the spin moments within atomic spheres are Ni ±1.56 μB. This calculation leaves out the U, so its moments and gap differ from the ground state's.", "The easiest direction comes out as [1 −0.39 0.15]. Spins along [0.52 1 0.29] cost 0.0217 meV per magnetic atom more, and along [1 0.93 −0.39], the hardest, 0.3380. The barrier between the first two is K = 0.028 MJ/m³, to within about 0.004 from the k-points and their smearing. The order has less symmetry than the crystal, and this is for the domain whose spins are reversed by the shortest step along [110] and kept by that along b.", "Orbital moments within atomic spheres, in second variation, with the spins along [1 −0.39 0.15] and then along [0.52 1 0.29], and positive where parallel to the atom's spin: Ni 0.090 and 0.088 μB.", "In the calculated order, spins are opposed in 2/3 of the Ni–Ni pairs at 5.59 Å and in 2/3 at 5.66 Å. The real crystal's pattern can be another.", "The remaining notes are on the crystal's structure and ground state.", "In its magnetic order, a distortion shifts atoms by up to 0.01 Å, which is averaged out in the structure that is given.", "The crystal comes out as a metal with its U, which suits insulators: a U favours moments, and an order of charges or orbitals that would open a gap can be missed."]}, "run_times": {"this_property": ["r²SCAN single point with force-theorem magnetic anisotropy, 2 runs (20 atoms, 168 k-points, spin-polarised): 87 s and 18 min (1,344-point k-mesh for the non-self-consistent bands) on 16 vCPUs.", "pymatgen, Ewald sums of magnetic dipoles: 2 s on 4 vCPUs (AMD EPYC).", "Together these used 5.2 vCPU-hours."]}}